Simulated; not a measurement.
{"film": "amorphous In–Zn oxide (In:Zn = 1:3)", "defect": "one added H", "method": "Plane-wave PAW DFT in VASP 6.6.1, with the potentials In_d, Ga_d_GW, Zn, O and H, at 450 eV, in a periodic amorphous cell of about 72 metal atoms, made self-consistent at the one k-point (¼, ¼, ¼). Each run begins with a rough one in PBEsol, which in a charged cell gives a BRMIX warning, as it starts from neutral atoms. Every run is a single point at a structure that r²SCAN relaxed in our DFT code, in a cell that a learned potential had quenched. A defect's structure is a minimum from a search about one site. It needn't be the lowest there, nor its charge the stable one. The cell has one defect for about 100 O, and a uniform background cancels any charge. Its O are matched to the perfect film's by the least movement, which also names any vacant site, and a distance from the defect is from the nearest of that site and its H. r²SCAN and LAK are meta-GGAs, and HSE06 is a screened hybrid. A quadrupole coupling, as NMR sees it, is C_Q = eQV_zz/h, where V_zz is the largest principal value in size of the electric field gradient at the nucleus, with the atoms at rest and no spin. η is that tensor's asymmetry, from 0 to 1, and near 1 the sign of C_Q means little. Q is 2.85783 for ²H, −25.58 for ¹⁷O, 772 for ¹¹⁵In, 107 for ⁷¹Ga and 122 for ⁶⁷Zn, in mb (Pyykkö, Mol. Phys. 116, 1328, 2018), the last good to 8%. The cores are frozen, so their polarisation is left out. The atoms described are any H, any hydroxyl's O, the nearest metal to any H on metal and, where electrons are trapped, the nearby metal or pair of metals whose spheres gain most s electrons in r²SCAN. Beside an H, those must also match the metals that hold the electrons in our DFT code. If that leaves no O or no metal, the most changed one is added, which is that within 4 Å whose 1s level the defect moves most, up or down. In, Ga and Zn count as bonded to O within 2.65, 2.35 and 2.5 Å, and to H within 2.45, 2.2 and 2.25, and H to O within 1.3.", "film's_making": "The film is modelled by 7 cubic, periodic and stoichiometric cells of 153 atoms, with no surface and no hydrogen of their own. A learned potential cooled each from a melt, at 30 K/ps from 1,900 to 700 K, at no pressure. Most compositions were cooled more slowly, but those like this one then tend to crystallise. 3 more of this film's cells were dropped for beginning to crystallise. r²SCAN relaxed the cells to zero pressure, though a cube keeps a shear stress of about 1 GPa, and aged them: it put a vacancy (neutral, and +2) or a proton at each O, or a hydride beside each metal atom, relaxed, undid that and relaxed again, and kept any form that was over 0.04 eV lower with no O–O or metal–metal bond. A wider search can still find lower ones. A sputtered or ALD film isn't made so, and its structure may differ.", "known_errors": "Against PySCF's r²SCAN with all electrons in 11 small molecules, the gradients at In, Ga and Zn were on average 10 to 12% too small with the usual potentials, and 2 to 4% with semicore ones, which free the next s and p shells. With either they were about 4% too small at O, and 3% too large at H. In four cells of amorphous InGaZnO₄, semicore potentials raised In's by 10%, Ga's by 9% and Zn's by 4%. No value here is corrected for that. In five defects' cells with the usual potentials, a cutoff of 600 eV or four k-points moved an element's in r²SCAN by under 1% on average. No larger cell was tried, and no second code has repeated a film.", "lab_check": "Against seven measured couplings of Zn, Ga and O in crystalline oxides and hydroxides, r²SCAN's median miss was 20%, which misses our bar of 15%, LAK's 20% and HSE06's 18%. r²SCAN's were 20 to 26% too small at three Ga, 43% at the one Zn, and up to 17% too large at three O. With semicore potentials, which we tried afterwards, its median miss was 18%. We found none at In or H, or in a film.", "series": "Quadrupole couplings: added H atoms in amorphous In–Zn oxide (In:Zn = 1:3)", "cell": {"name": "cell 3, site 134", "atoms_with_no_defect": "In18 Zn54 O81", "side_Å": 12.39, "film's_density_g/cm³": 6.03}, "charge": "−1", "hydrogen_is": "H on metal", "atoms_within_4_Å_of_the_defect_or_described_below,_by_their_numbers_in_this_cell,_xyz_in_Å": "H 153: 0.00 0.00 0.00; Zn 55: -0.59 0.27 -1.54; Zn 48: 1.48 0.73 0.46; O 134: 1.35 -0.81 1.87; Zn 51: 1.35 -2.05 0.24; O 104: 2.37 -0.69 -0.69; O 74: -2.08 1.35 -0.69; O 80: -1.51 0.71 1.98; Zn 61: -2.62 -0.43 0.35; O 129: -1.97 -1.19 -1.44; Zn 68: -1.35 2.28 0.81; O 97: 1.27 2.61 -0.35; O 93: 0.97 0.91 -2.61; Zn 19: 1.68 -0.97 -2.59; In 12: -0.19 -0.46 3.22; O 115: -0.06 -3.32 0.04; Zn 66: -1.00 -2.92 -1.66; O 82: 2.52 1.74 1.92; O 84: 0.28 -2.21 -2.90; O 98: -2.65 -2.08 1.59; Zn 67: 2.40 2.27 -1.96; Zn 45: -1.20 -3.32 1.69", "about_this_form": ["This form came from a search for H on metal, which usually isn't the lowest at this charge: in r²SCAN a hydroxyl beside a metal–metal bond is often lower."], "nuclei": [{"nucleus": "²H of atom 153", "is": "an H on metal", "neighbours_(and_how_many_O_each_metal_has)": "Zn at 1.67 Å (3 O), Zn at 1.71 Å (4 O); nearest O at 2.45 and 2.56 Å", "C_Q_MHz": {"r²SCAN": 0.054, "LAK": 0.056, "HSE06": 0.056}, "η": {"r²SCAN": 0.46, "LAK": 0.45, "HSE06": 0.47}}, {"nucleus": "¹⁷O of atom 84", "is": "the most changed O within 4 Å", "neighbours_(and_how_many_O_each_metal_has)": "Zn at 1.86 Å (4 O), Zn at 1.90 Å (4 O), Zn at 1.92 Å (4 O)", "from_the_defect_Å": 3.65, "in_the_perfect_film": "Zn at 1.91 Å (4 O), Zn at 1.93 Å (4 O), Zn at 1.97 Å (4 O), Zn at 2.18 Å (4 O)", "moved_from_there_Å": 0.49, "in_the_perfect_film_in_r²SCAN": {"C_Q_MHz": 2.71, "η": 0.57}, "C_Q_MHz": {"r²SCAN": 4.85, "LAK": 4.56, "HSE06": 5.02}, "η": {"r²SCAN": 0.23, "LAK": 0.24, "HSE06": 0.22}}, {"nucleus": "⁶⁷Zn of atom 55", "is": "the nearest metal to an H on metal", "neighbours": "O at 2.00, 2.01 and 2.02 Å; H at 1.67 Å; nearest metal Zn at 2.80 Å", "from_the_defect_Å": 1.67, "in_the_perfect_film": "O at 2.01, 2.02, 2.02 and 2.18 Å; nearest metal Zn at 2.78 Å", "moved_from_there_Å": 0.48, "in_the_perfect_film_in_r²SCAN": {"C_Q_MHz": 49.0, "η": 0.22}, "C_Q_MHz": {"r²SCAN": -16.2, "LAK": -16.2, "HSE06": -16.8}, "η": {"r²SCAN": 0.41, "LAK": 0.48, "HSE06": 0.47}}], "other_atoms_within_4_Å": {"columns": "the atom (and its neighbours), its distance from the defect in Å, C_Q in MHz in the perfect film in r²SCAN, the same here in r²SCAN, LAK and HSE06, and η here in r²SCAN", "rows": ["Zn 48 (4 O and 1 H, was 4 O) 1.71 34.5 17.4 17.9 17.9 0.41", "O 134 (InZn3) 2.45 2.02 2.73 2.67 2.87 0.94", "Zn 51 (4 O) 2.47 -25.9 -25.7 -26.0 -27.0 0.13", "O 104 (Zn4) 2.56 2.66 2.33 2.28 2.39 0.30", "O 74 (InZn3) 2.57 2.65 -2.00 -1.79 -2.21 0.18", "O 80 (In2Zn2) 2.59 -1.95 -2.86 -2.70 -3.04 0.15", "Zn 61 (5 O) 2.67 12.4 -12.5 -12.9 -12.7 0.63", "O 129 (Zn4) 2.72 -2.21 -1.41 1.37 -1.49 0.88", "Zn 68 (4 O) 2.77 28.9 30.5 31.0 31.2 0.75", "O 97 (Zn4) 2.92 3.35 3.20 3.01 3.26 0.52", "O 93 (Zn4) 2.93 -2.45 -2.48 -2.44 -2.49 0.59", "Zn 19 (4 O) 3.24 -25.0 25.2 25.6 25.8 0.45", "In 12 (5 O) 3.26 -272 -262 -261 -278 0.14", "O 115 (Zn4) 3.32 1.96 1.79 1.68 1.85 0.88", "Zn 66 (4 O) 3.51 13.9 -12.1 -12.2 -12.8 0.27", "O 82 (Zn4) 3.61 1.89 2.83 2.74 2.87 0.12", "O 98 (Zn4) 3.73 1.54 1.51 1.45 1.54 0.45", "Zn 67 (5 O) 3.84 17.9 18.1 18.5 18.4 0.76", "Zn 45 (4 O) 3.92 15.4 14.9 15.3 15.2 0.61"]}, "run_times": ["r²SCAN ground state, with core levels and field gradients, in VASP, 2 runs (153 to 154 atoms): 362 to 522 s each on 16 vCPUs (AMD EPYC).", "LAK ground state, with core levels and field gradients, in VASP (154 atoms): 589 s on 16 vCPUs (Intel Xeon).", "HSE06 ground state, with core levels and field gradients, in VASP (154 atoms): 2,707 s on 16 vCPUs (AMD EPYC)."]}